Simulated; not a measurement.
{"formula": "Tl2PuI2Br4", "space_group": "Immm", "property": "refractive index and optical absorption", "method": {"name": "r²SCAN+rVV10 by independent particles, moved to HSE06's gap, without excitons, local fields, phonons or spin–orbit coupling", "program": "dft", "known_error": "We have no test on magnets, and in our tests on 54 other crystals with direct gaps over 1.2 eV, it missed the refractive index measured below the gap by 3% on average."}, "notes": ["Spin–orbit coupling, which is left out, splits a partly filled f shell, and may change the gap and this spectrum markedly.", "The onsets share the error of HSE06's gap. We have no test on such magnets, and in our tests on four magnetic dioxides of actinides HSE06 missed the measured gap by 0.3 eV on average.", "The remaining notes are on the crystal's structure and ground state.", "A partly filled 5f shell has several states in r²SCAN, and a calculation can end in one that is up to 0.1 eV per atom above the lowest, with another gap and another ranking of the magnetic orders. An order of the 5f electrons can distort a crystal far more here than it really does: in our tests it strained a cubic one by 3.5%.", "r²SCAN puts the filled 5f levels of plutonium too high and the empty ones too low, so the real gap may be much wider than r²SCAN's, as it was by 1.5 to 2 eV in our tests of three dioxides.", "r²SCAN+rVV10 can choose the wrong magnetic order, or give one to a crystal that really has none."], "caution": "Some of these results are doubtful; see the notes after them.", "structure": {"cell": {"a": 7.373, "b": 7.645, "c": 11.955}, "sites": [["Tl", "4i", 0, 0, 0.3122], ["Pu", "2b", 0, 0.5, 0.5], ["I", "4j", 0.5, 0, 0.2509], ["Br", "8n", 0.2479, 0.2621, 0]], "relaxed_in": "r²SCAN+rVV10", "starting_structure": "a calculated one from the Alexandria database"}, "values": {"refractive_index_at_long_wavelengths": 2.18, "electronic_permittivity": 4.77, "refractive_index_at_589_nm": 2.36, "refractive_index_at_589_nm_by_polarisation": {"along a": 2.25, "along b": 2.33, "along c": 2.5}, "birefringence_at_long_wavelengths": 0.088, "birefringence_at_589_nm": 0.255, "abbe_number": null, "onset_of_direct_absorption_at_1_per_μm_eV": 1.65, "onset_above_band_gap_eV": 0.1, "onset_of_direct_absorption_at_10_per_μm_eV": 3.06, "direct_absorption_at_589_nm_per_μm": 5.6, "efficiency_of_an_ideal_solar_cell_0.5_μm_thick_by_direct_absorption_percent": 25.8}, "ground_state": {"method": "r²SCAN+rVV10", "program": "dft", "energy_above_hull_meV_per_atom": 71, "magnetic_order": "antiferromagnetic", "kind_of_order_is_decided_in_this_method": false}, "notes_on_the_results": {"notes": ["Every transition is moved up by 0.70 eV, which makes the least direct gap 1.64 eV, as in HSE06. The band gap in HSE06 is 1.55 eV, and without phonons nothing is absorbed between the two.", "The transition across r²SCAN+rVV10's least direct gap is forbidden or nearly so: its Kane energy 2|p|²/m is under 0.01 eV. No transition at that point up to 3.0 eV higher has a mean Kane energy of 1 eV.", "Some polarisation reaches 1 per μm at 1.64 eV, and at 1.89 eV all of them do, a spread of 0.25 eV. By axis, it is first reached at 1.66 eV along a, 1.66 eV along b and 1.64 eV along c. In between, the strongest absorption falls back to 1.2 per μm, at 1.78 eV.", "Up to 9 eV, the mean ε₂, smoothed by 0.1 eV, has peaks of 1.2 at 2.4 eV, 1.2 at 3.1 eV and 6.8 at 6.4 eV.", "Light of 589 nm lies above the direct gap, so the index there is the real part of a complex one, which we haven't tested and which can change fast with the wavelength. The mean index doesn't rise from 656 nm to 486, where it is 2.38 and 2.21, so it has no Abbe number.", "Sunlight (AM1.5G) offers 27.2 mA/cm² above the band gap of 1.55 eV, of which a film 500 nm thick on a mirror, with no reflection at its front, absorbs 22.5 by direct transitions. With only the radiative loss of a perfect absorber with that gap, a film's efficiency would be 25.8%.", "In a magnet one shift for all transitions is crude, and those within an ion's own shell, which colour many such crystals, are missing. Local fields would lower the index and the absorption most for light polarised perpendicular to its chains. With Tl and Pu, spin–orbit coupling could lower the edge by anything from almost nothing to about 1.2 eV, and no value from this spectrum is corrected for that. If p, d or f levels of Tl, Pu and I form a band edge, spin–orbit coupling mixes them, which can brighten a weak or forbidden transition, though not one that parity forbids, and can shrink the spread between polarisations. r²SCAN+rVV10 misplaces the f levels of Pu, so the transitions from or to them are unreliable.", "The order of its spins splits polarisations that the given structure makes alike, so the spread of the onsets is unsure, and the birefringence may owe something to that order.", "The remaining notes are on the crystal's structure and ground state.", "The crystal's relaxation began in space group I4/mmm with 9 atoms in the primitive cell, and didn't keep that symmetry.", "The ground state's moments on plutonium are the spins alone, without the orbital moments that spin–orbit coupling brings. The real moments on plutonium, and their order, may be quite different, or they may vanish.", "The magnetic order is undecided, since the lowest states are too close to rank with confidence.", "The gap depends on the order: in r²SCAN+rVV10 and on the same k-points, another state, with a net moment of 4.0 μB per formula unit, has a gap that is 0.11 eV narrower."]}, "run_times": {"this_property": ["HSE06 single point with band energies, 2 runs (18 atoms, 15 k-points, bands at 7 k-points, spin-polarised): 18 to 30 min each on 32 vCPUs (Intel Xeon).", "PBEsol+U single point, 3 runs (18 atoms, 4 k-points, spin-polarised): 40 s to 3.0 min each on 4 vCPUs (Intel Xeon), summing to 4.8 min.", "PBEsol+U search for the lowest filling of the orbitals (18 atoms, 4 k-points, spin-polarised, light settings): 13 min on 4 vCPUs (Intel Xeon).", "r²SCAN+rVV10 single point with independent-particle optics, 2 runs (18 atoms, 64 k-points, spin-polarised): 2.1 min (1 k-point for the optics, 55 empty bands) and 39 min (138 empty bands, k·p interpolation between the k-points) on 16 vCPUs (Intel Xeon).", "Together these used 38 vCPU-hours."]}}